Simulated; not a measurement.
{"formula": "SrPtGa2Ge", "space_group": "Imm2", "property": "relaxed structure and formation energy", "method": {"name": "r²SCAN", "program": "our DFT code", "known_error": "On alloys and other crystals with few anions or none in our tests, it missed measured formation enthalpies by 0.05 eV per atom and volumes by 1.5% on average. Its competing phases and elements may have used any of our builds. Put on one zero, their energies agreed within 0.13 meV per atom in nine of ten, but about one magnetic run in fifty ended in another state."}, "notes": ["A learned potential took the relaxation's first steps, and DFT finished it. No distortion of lower symmetry was looked for, except any that an order of spins or orbitals brings, so the crystal may be unstable against one.", "The values with spin–orbit coupling rest on a further run, with no atom moved. All the others leave it out. In our tests on six compounds, our DFT code and VASP differed by 0.01 eV per atom on average in the coupling's effect on the formation energy.", "The hull is built from a list of measured and predicted phases of these elements, in the same method. Most of those were relaxed by a learned potential and then loosely by DFT, which in a few left the potential's cell as it was.", "In our tests the cohesive energies of 22 transition metals missed by 0.4 eV per atom on average, and a compound carries its elements' errors in proportion.", "The states at the Fermi level are averaged over about 0.1 eV.", "A label such as Ga1 counts that element's sites, in the structure's order.", "The formation energy is relative to fcc Sr (ferromagnetic in r²SCAN, unlike the real metal; the moments lower that metal by about 8 meV per Sr atom), fcc Pt, α-Ga and diamond Ge.", "Our list of phases has no other structure of this formula, so none was compared."], "structure": {"cell": {"a": 4.242, "b": 4.345, "c": 10.839}, "sites": [["Sr", "2a", 0, 0, 0], ["Pt", "2b", 0, 0.5, 0.2531], ["Ga", "2a", 0, 0, 0.6212], ["Ga", "2b", 0, 0.5, 0.7477], ["Ge", "2a", 0, 0, 0.3816]], "relaxed_in": "r²SCAN", "before_relaxation": {"source": "a calculated one from the Alexandria database", "space_group": "Imm2", "cell": {"a": 4.288, "b": 4.396, "c": 10.923}, "sites": [["Sr", "2a", 0, 0, 0], ["Pt", "2b", 0, 0.5, 0.2529], ["Ga", "2a", 0, 0, 0.6203], ["Ga", "2b", 0, 0.5, 0.7474], ["Ge", "2a", 0, 0, 0.3815]]}}, "values": {"formation_energy_eV_per_atom": -0.646, "energy_above_hull_meV_per_atom": 81, "cohesive_energy_eV_per_atom": 4.05, "band_gap_eV": 0.0, "states_at_fermi_level_per_eV_per_atom": 0.33, "unenhanced_sommerfeld_coefficient_mJ_per_K2_per_mol_of_atoms": 0.79, "density_g_per_cm3": 8.22, "volume_Å3_per_atom": 19.98, "magnetic_order": "none", "formation_energy_with_spin_orbit_eV_per_atom": -0.631, "band_gap_with_spin_orbit_eV": 0.0, "states_at_fermi_level_with_spin_orbit_per_eV_per_atom": 0.34, "dimensions_of_bonding": 3, "is_polar": true, "nearest_neighbours_Å": {"Pt–Ga": 2.56, "Ga–Ga": 2.57, "Ga–Ge": 2.57, "Sr–Ge": 3.3}, "neighbours": {"Sr": "4 Ge at 3.30 Å, 8 Ga (4 at 3.31, 2 at 3.42 and 2 at 3.49 Å) and 4 Pt (2 at 3.41 and 2 at 3.50 Å)", "Pt": "6 Ga (2 at 2.56 and 4 at 3.04 Å), 2 Ge at 2.58 Å and 4 Sr (2 at 3.41 and 2 at 3.50 Å) [distorted cuboctahedron]", "Ga1": "2 Pt at 2.56 Å, 2 Ga at 2.57 Å, 1 Ge at 2.60 Å and 4 Sr at 3.31 Å", "Ga2": "2 Ga at 2.57 Å, 2 Ge at 2.57 Å, 4 Pt at 3.04 Å and 4 Sr (2 at 3.42 and 2 at 3.49 Å) [distorted cuboctahedron]", "Ge": "3 Ga (2 at 2.57 and 1 at 2.60 Å), 2 Pt at 2.58 Å and 4 Sr at 3.30 Å"}, "lowest_mixture_of_other_formulas": [{"formula": "SrPtGa3", "space_group": "Cmcm", "share_of_atoms": 0.667, "formation_energy_eV_per_atom": -0.761, "structure_is_by_analogy": true}, {"formula": "SrPtGe3", "space_group": "I4mm", "share_of_atoms": 0.333, "formation_energy_eV_per_atom": -0.657, "structure_is_from": "the Materials Project"}], "energy_above_that_mixture_meV_per_atom": 81}, "notes_on_the_results": {"notes": ["No lower state came from starting with parallel or opposed spins."]}, "run_times": {"relaxation_and_ground_state": ["The learned potential PET-MAD, first guess at the structure, which DFT may not use (5 atoms): 11 s on 4 vCPUs (AMD EPYC).", "Our DFT code, r²SCAN single point, 9 runs: from 8 s (5 atoms, 120 k-points, spin-polarised) to 22 s (5 atoms, 864 k-points) on 4 vCPUs, summing to 2.1 min.", "Our DFT code, r²SCAN single point, 3 runs (10 atoms, spin-polarised, light settings): from 11 s (216 k-points) to 15 s (240 k-points) on 16 vCPUs (AMD EPYC), summing to 40 s.", "Our DFT code, r²SCAN relaxation (5 atoms, 432 k-points, 6 steps): 16 s on 4 vCPUs (AMD EPYC).", "Our DFT code, r²SCAN single point with band energies (5 atoms, 480 k-points, bands at 331 k-points): 30 s on 4 vCPUs (AMD EPYC).", "Our DFT code, r²SCAN single point with density of states (5 atoms, 243 k-points, 1,944-point k-mesh for the density of states): 23 s on 4 vCPUs (AMD EPYC).", "Our DFT code, r²SCAN+SOC single point with density of states (5 atoms, 243 k-points, 1,944-point k-mesh for the density of states): 19 s on 16 vCPUs (AMD EPYC).", "Together these used 29 vCPU-minutes."]}}